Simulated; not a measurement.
{"formula": "Ca2(CN2)F2", "space_group": "P-3m1", "property": "electric field gradients and quadrupole couplings", "method": {"name": "r²SCAN", "program": "dft", "known_error": "In our tests on 74 crystals, 83 quadrupole couplings of various elements lay typically 10% from the measured ones, and within 25% four times in five, though small ones can be far off."}, "notes": ["The gradients are for atoms at rest. Vzz is the tensor's principal value of largest size. A coupling is the size of eQVzz/h, for the isotope's tabulated quadrupole moment Q (Stone, IAEA, INDC(NDS)-0833, 2021).", "The remaining notes are on the crystal's structure and ground state.", "The gap in r²SCAN is typically 20 to 30% too narrow, by our tests."], "values": {"sites": {"Ca": {"Vzz_1e21_V_per_m2": 1.61, "asymmetry": 0.0, "isotope": "43Ca", "quadrupole_coupling_size_MHz": 1.59, "highest_NQR_line_MHz": 0.341}, "C": {"Vzz_1e21_V_per_m2": -4.26, "asymmetry": 0.0}, "N": {"Vzz_1e21_V_per_m2": 1.53, "asymmetry": 0.0, "Vzz_axis": "along c (towards a neighbouring C)", "isotope": "14N", "quadrupole_coupling_size_MHz": 0.754, "highest_NQR_line_MHz": 0.565}, "F": {"Vzz_1e21_V_per_m2": -0.51, "asymmetry": 0.0}}}, "structure": {"cell": {"a": 3.751, "c": 8.11}, "sites": [["Ca", "2d", "1/3", "2/3", 0.3005], ["C", "1a", 0, 0, 0], ["N", "2c", 0, 0, 0.1514], ["F", "2d", "1/3", "2/3", 0.5953]], "relaxed_in": "r²SCAN", "starting_structure": "a calculated one, made by putting other elements into a structure from the Materials Project or the Crystallography Open Database and relaxing it with the learned potential PET-OMat"}, "ground_state": {"method": "r²SCAN", "program": "dft", "energy_above_hull_meV_per_atom": 11, "magnetic_order": "none"}, "notes_on_the_results": {"notes": ["By Löwdin's projections, N's p orbital along the axis of Vzz holds 1.34 electrons, and the two across it 1.42 each on average. These counts move charge from anions to cations, so they compare only between sites with like neighbours, and to about 0.03 electron. In our tests an imbalance of under 0.2 electron followed the gradient poorly."]}, "run_times": {"this_property": ["r²SCAN single point with electric field gradients (7 atoms, 450 k-points): 4 s on 4 vCPUs (AMD EPYC).", "r²SCAN single point (7 atoms, 450 k-points): 7 s on 4 vCPUs (AMD EPYC).", "Together these used 44 vCPU-seconds."]}}